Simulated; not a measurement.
{"formula": "CoCrGeO6", "space_group": "P4_2nm", "property": "Bader charges", "method": {"name": "r²SCAN+U (U = 2.3 eV on Co and 1 eV on Cr), with Bader's analysis of the density", "program": "our DFT code", "known_error": "In our tests on over 100 crystals, our DFT code's and VASP's mean charges of an element differed by 0.01 e in the median, and by about 0.3 e at most, in perchlorates, where our DFT code's match a calculation with all the electrons."}, "notes": ["A Bader charge is not an oxidation state: in a salt it's usually smaller, and in an alloy it also counts how the atoms share the space.", "Our own script averages the atoms' charges, and gives any maximum of the density on a bond between two like atoms of a non-metal or metalloid to those atoms.", "Electrons between the atoms, as in an electride, count as an atom's unless the density has a maximum there.", "The remaining notes are on the crystal's structure and ground state.", "r²SCAN+U can choose the wrong magnetic order, or give one to a crystal that really has none."], "caution": "The crystal's structure or ground state is in some doubt; see the notes after the results.", "values": {"mean_charges_e": {"Co": 1.63, "Cr": 2.17, "Ge": 2.58, "O": -1.06}, "mean_basin_volumes_Å3": {"Co": 6.9, "Cr": 6.5, "Ge": 6.0, "O": 10.4}}, "structure": {"cell": {"a": 4.359, "c": 8.63}, "sites": [["Co", "2a", 0, 0, 0], ["Cr", "2a", 0, 0, 0.3333], ["Ge", "2a", 0, 0, 0.6678], ["O", "4c", 0.1963, 0.1963, 0.8333], ["O", "4c", 0.1952, 0.1952, 0.1676], ["O", "4c", 0.1964, 0.1964, 0.5002]], "relaxed_in": "r²SCAN+U (U = 2.3 eV on Co and 1 eV on Cr)", "starting_structure": "a calculated one from the Alexandria database"}, "ground_state": {"method": "r²SCAN+U", "program": "our DFT code", "energy_above_hull_meV_per_atom": 98, "magnetic_order": "ferromagnetic"}, "notes_on_the_results": {"notes": ["The remaining notes are on the crystal's structure and ground state.", "The crystal comes out as a metal with its U, which suits insulators: a U favours moments, and an order of charges or orbitals that would open a gap can be missed."]}, "run_times": {"this_property": ["Our DFT code, r²SCAN+U single point with Bader charges (18 atoms, 512 k-points, spin-polarised): 45 s on 16 vCPUs (AMD EPYC)."]}}